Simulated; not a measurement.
{"formula": "Ba6Pd2PtAu", "space_group": "R3", "property": "relaxed structure and formation energy", "method": {"name": "r²SCAN", "program": "our DFT code", "known_error": "On alloys and other crystals with few anions or none in our tests, it missed measured formation enthalpies by 0.05 eV per atom and volumes by 1.5% on average. Its competing phases and elements may have used any of our builds. Put on one zero, their energies agreed within 0.13 meV per atom in nine of ten, but about one magnetic run in fifty ended in another state."}, "notes": ["A learned potential took the relaxation's first steps, and DFT finished it. No distortion of lower symmetry was looked for, except any that an order of spins or orbitals brings, so the crystal may be unstable against one.", "The values with spin–orbit coupling rest on a further run, with no atom moved. All the others leave it out. In our tests on six compounds, our DFT code and VASP differed by 0.01 eV per atom on average in the coupling's effect on the formation energy.", "The hull is built from a list of measured and predicted phases of these elements, in the same method. Most of those were relaxed by a learned potential and then loosely by DFT, which in a few left the potential's cell as it was.", "In our tests the cohesive energies of 22 transition metals missed by 0.4 eV per atom on average, and a compound carries its elements' errors in proportion.", "The states at the Fermi level are averaged over about 0.1 eV.", "A label such as Ba1 counts that element's sites, in the structure's order.", "The formation energy is relative to bcc Ba, fcc Pd (ferromagnetic in r²SCAN, unlike the real metal; the moments lower that metal by about 10 meV per Pd atom), fcc Pt and fcc Au.", "Our list of phases has no other structure of this formula, so none was compared."], "values": {"formation_energy_eV_per_atom": -0.588, "energy_above_hull_meV_per_atom": 42, "cohesive_energy_eV_per_atom": 3.54, "band_gap_eV": 0.0, "states_at_fermi_level_per_eV_per_atom": 0.65, "unenhanced_sommerfeld_coefficient_mJ_per_K2_per_mol_of_atoms": 1.54, "density_g_per_cm3": 5.82, "volume_Å3_per_atom": 40.8, "magnetic_order": "none", "formation_energy_with_spin_orbit_eV_per_atom": -0.567, "band_gap_with_spin_orbit_eV": 0.0, "states_at_fermi_level_with_spin_orbit_per_eV_per_atom": 0.63, "dimensions_of_bonding": 3, "is_polar": true, "nearest_neighbours_Å": {"Ba–Pt": 3.14, "Ba–Pd": 3.2, "Ba–Au": 3.31}, "neighbours": {"Ba1": "1 Pt at 3.16 Å, 2 Pd at 3.20 and 3.22 Å and 1 Au at 3.31 Å", "Ba2": "1 Pt at 3.14 Å, 2 Pd at 3.21 and 3.22 Å and 1 Au at 3.32 Å", "Pd1": "6 Ba (3 at 3.20 and 3 at 3.21 Å) [octahedron]", "Pd2": "6 Ba at 3.22 Å [octahedron, angles 84 to 93°]", "Pt": "6 Ba (3 at 3.14 and 3 at 3.16 Å) [octahedron, angles 86 to 93°]", "Au": "6 Ba (3 at 3.31 and 3 at 3.32 Å) [octahedron, angles 86 to 93°]"}, "shortest_distances_of_other_pairs_Å": {"Pd–Au": 3.91, "Pd–Pt": 3.99}, "lowest_mixture_of_other_formulas": [{"formula": "Ba2PdAu", "space_group": "P2_1/m", "share_of_atoms": 0.4, "formation_energy_eV_per_atom": -0.693, "structure_is_from": "OQMD"}, {"formula": "Ba2Pd", "space_group": "R3m", "share_of_atoms": 0.3, "formation_energy_eV_per_atom": -0.452, "structure_is_from": "OQMD"}, {"formula": "Ba2Pt", "space_group": "R-3m", "share_of_atoms": 0.3, "formation_energy_eV_per_atom": -0.723, "structure_is_from": "Alexandria"}], "energy_above_that_mixture_meV_per_atom": 42}, "structure": {"cell": {"a": 7.92, "c": 22.533}, "sites": [["Ba", "9b", 0.0029, 0.339, 0], ["Ba", "9b", 0.0254, 0.677, 0.4957], ["Pd", "3a", 0, 0, 0.4161], ["Pd", "3a", 0, 0, 0.9203], ["Pt", "3a", 0, 0, 0.7434], ["Au", "3a", 0, 0, 0.2425]], "relaxed_in": "r²SCAN", "before_relaxation": {"source": "a calculated one from the Alexandria database", "space_group": "R3", "cell": {"a": 8.003, "c": 22.678}, "sites": [["Ba", "9b", 0.0021, 0.3385, 0], ["Ba", "9b", 0.0242, 0.6768, 0.4959], ["Pd", "3a", 0, 0, 0.4161], ["Pd", "3a", 0, 0, 0.9203], ["Pt", "3a", 0, 0, 0.7438], ["Au", "3a", 0, 0, 0.2429]]}}, "notes_on_the_results": {"notes": ["No lower state came from starting with parallel spins. The relaxation ended with a net 0.07 μB in its cell of 10 atoms, which counts as only a trace, so the final run had no spin."]}, "run_times": {"relaxation_and_ground_state": ["The learned potential PET-MAD, first guess at the structure, which DFT may not use (10 atoms): 11 s on 4 vCPUs (Intel Xeon).", "Our DFT code, r²SCAN single point, 2 runs (10 atoms): 17 s (98 k-points, light settings) and 29 s (25 k-points, spin-polarised) on 4 vCPUs (AMD EPYC).", "Our DFT code, r²SCAN single point, 2 runs (10 atoms, 98 k-points, spin-polarised, light settings): 13 to 19 s each on 16 vCPUs (AMD EPYC).", "Our DFT code, r²SCAN relaxation, 2 runs (10 atoms): 23 s (245 k-points, 3 steps) and 43 s (100 k-points, spin-polarised, 5 steps) on 16 vCPUs (AMD EPYC).", "Our DFT code, r²SCAN single point with band energies (10 atoms, 5×5×5 k-mesh, bands at 112 k-points): 25 s on 16 vCPUs (AMD EPYC).", "Our DFT code, r²SCAN single point with density of states (10 atoms, 4×4×4 k-mesh, 8×8×8 k-mesh for the density of states): 19 s on 16 vCPUs (AMD EPYC).", "Our DFT code, r²SCAN+SOC single point with density of states (10 atoms, 4×4×4 k-mesh, 8×8×8 k-mesh for the density of states): 62 s on 16 vCPUs (AMD EPYC).", "Together these used 58 vCPU-minutes."]}}